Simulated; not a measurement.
{"material": "amorphous Sc₀.₈Hf₀.₂O₁.₃₇N₀.₁₅ on GaN", "family": "amorphous insulators on GaN and silicon carbide", "design": {"channel": "GaN", "host": "Sc", "guest": "Hf", "share": 0.2, "nitrogen": 0.1}, "what": "one periodic stack of amorphous Sc₀.₈Hf₀.₂O₁.₃₇N₀.₁₅ and GaN(0001), with two interfaces", "formula": "Ga120Hf9Sc36H18N128O69", "method": "Quenched from the melt with the learned potential PET-MAD, and partly relaxed in r²SCAN with the channel's inner planes held. The barriers use this stack's line-up, HSE06 edges for the channel, and dielectric-dependent PBE0 edges for the vibrating glass. The channel is two mirrored halves, whose backs are capped with hydrogen and face each other across a gap.", "check_against_measurements": {"summary": "Barriers for holes were compared with 18 photoemission values from three groups, mostly of simple oxides on GaN. A change of insulator within one group's values was 0.63 eV off, against 1.03 eV for predicting no change, but among the metal oxides alone it was hardly better than predicting no change. Barriers for electrons failed the same check (1.6 eV off, no better than no change), and oxynitrides, the interface's own dipole and the other properties are unchecked.", "properties": {"barrier for holes": {"bar": "missed, with an error in a change of 0.63 eV, where 0.5 was allowed and predicting no change gives 1.03", "least_change_taken_as_resolved": "0.65 eV"}}, "failed": {"barrier for electrons": "an error in a change of 1.63 eV, against a bar of 0.50 and 1.60 for predicting no change"}}, "known_limit": "Against 12 measured cases on GaN and SiC, ten of this method's conduction edges were within about 0.8 eV, as often high as low. MgO's was about 3 eV too low, and that of an oxide of Al and Ti 1.5 eV too high. So a change in the barrier for electrons between insulators was no better than predicting none.", "caveats": ["By our own rule, a cell is partly crystallised if its cations' strongest Bragg peak is over half a perfect crystal's. Glassy ones have 0.15 to 0.4 of it, and some lie between.", "The hybrid's gaps of these glasses can miss those of real films by about 2 eV either way. Silica's is 9.9 eV against a measured 8.9 (Afanas'ev and Stesmans, 2000), and MgO's barriers on GaN are 2.3 eV for holes and 0.1 for electrons, against a measured 1.2 and 2.8 (Supardan and colleagues, 2019)."], "quench_ps": 13.8, "partly_crystallised": false, "strongest_bragg_peak_of_the_cations": 0.451, "barriers_ev": {"electrons": 1.589, "holes": 0.295}, "r2scan_gap_at_one_k_point_ev": 1.712, "largest_force_left_ev_angstrom": 0.102, "structure_from_learned_potential": {"lattice_angstrom": [[9.567, 5.524, 0.0], [-9.567, 5.524, 0.0], [0.0, 0.0, 45.756]], "sites_fractional": [["Ga", 0.0002, 0.4955, 0.6126], ["Ga", 0.1697, 0.8288, 0.6118], ["Ga", 0.9998, 0.9974, 0.6104], ["Ga", 0.169, 0.3316, 0.6137], ["Ga", 0.3347, 0.6616, 0.6147], ["Ga", 0.3364, 0.1631, 0.6115], ["Ga", 0.498, 0.4947, 0.614], ["Ga", 0.6662, 0.8284, 0.6133], ["Ga", 0.5013, 0.9926, 0.614], ["Ga", 0.668, 0.3292, 0.6129], ["Ga", 0.8323, 0.6593, 0.6115], ["Ga", 0.8345, 0.1618, 0.6128], ["N", 0.1685, 0.6614, 0.5996], ["N", 0.3359, 0.9958, 0.5988], ["N", 0.1688, 0.1642, 0.5989], ["N", 0.334, 0.4976, 0.5992], ["N", 0.4993, 0.8266, 0.5993], ["N", 0.502, 0.3307, 0.5989], ["N", 0.6657, 0.6616, 0.5998], ["N", 0.8319, 0.9949, 0.5985], ["N", 0.6665, 0.1611, 0.6], ["N", 0.8344, 0.4941, 0.5984], ["N", 0.0016, 0.8296, 0.599], ["N", 0.0007, 0.3296, 0.599], ["Ga", 0.1673, 0.6656, 0.5565], ["Ga", 0.3341, 0.9996, 0.5562], ["Ga", 0.1673, 0.1671, 0.5561], ["Ga", 0.3336, 0.5001, 0.5567], ["Ga", 0.4996, 0.8322, 0.5567], ["Ga", 0.5006, 0.3337, 0.5563], ["Ga", 0.666, 0.6659, 0.5566], ["Ga", 0.8325, 0.9993, 0.556], ["Ga", 0.6665, 0.1658, 0.5568], ["Ga", 0.8335, 0.4989, 0.556], ["Ga", 0.0003, 0.8328, 0.556], ["Ga", 0.0002, 0.3328, 0.5564], ["N", 0.0, 0.5, 0.5425], ["N", 0.1667, 0.8333, 0.5425], ["N", 0.0, 0.0, 0.5425], ["N", 0.1667, 0.3333, 0.5425], ["N", 0.3333, 0.6667, 0.5425], ["N", 0.3333, 0.1667, 0.5425], ["N", 0.5, 0.5, 0.5425], ["N", 0.6667, 0.8333, 0.5425], ["N", 0.5, 0.0, 0.5425], ["N", 0.6667, 0.3333, 0.5425], ["N", 0.8333, 0.6667, 0.5425], ["N", 0.8333, 0.1667, 0.5425], ["Ga", 0.0, 0.5, 0.4997], ["Ga", 0.1667, 0.8333, 0.4997], ["Ga", 0.0, 0.0, 0.4997], ["Ga", 0.1667, 0.3333, 0.4997], ["Ga", 0.3333, 0.6667, 0.4997], ["Ga", 0.3333, 0.1667, 0.4997], ["Ga", 0.5, 0.5, 0.4997], ["Ga", 0.6667, 0.8333, 0.4997], ["Ga", 0.5, 0.0, 0.4997], ["Ga", 0.6667, 0.3333, 0.4997], ["Ga", 0.8333, 0.6667, 0.4997], ["Ga", 0.8333, 0.1667, 0.4997], ["N", 0.1667, 0.6667, 0.4857], ["N", 0.3333, 1.0, 0.4857], ["N", 0.1667, 0.1667, 0.4857], ["N", 0.3333, 0.5, 0.4857], ["N", 0.5, 0.8333, 0.4857], ["N", 0.5, 0.3333, 0.4857], ["N", 0.6667, 0.6667, 0.4857], ["N", 0.8333, 1.0, 0.4857], ["N", 0.6667, 0.1667, 0.4857], ["N", 0.8333, 0.5, 0.4857], ["N", 0.0, 0.8333, 0.4857], ["N", 1.0, 0.3333, 0.4857], ["Ga", 0.1667, 0.6667, 0.4429], ["Ga", 0.3333, 1.0, 0.4429], ["Ga", 0.1667, 0.1667, 0.4429], ["Ga", 0.3333, 0.5, 0.4429], ["Ga", 0.5, 0.8333, 0.4429], ["Ga", 0.5, 0.3333, 0.4429], ["Ga", 0.6667, 0.6667, 0.4429], ["Ga", 0.8333, 1.0, 0.4429], ["Ga", 0.6667, 0.1667, 0.4429], ["Ga", 0.8333, 0.5, 0.4429], ["Ga", 0.0, 0.8333, 0.4429], ["Ga", 1.0, 0.3333, 0.4429], ["N", 0.0, 0.5, 0.4289], ["N", 0.1667, 0.8333, 0.4289], ["N", 0.0, 0.0, 0.4289], ["N", 0.1667, 0.3333, 0.4289], ["N", 0.3333, 0.6667, 0.4289], ["N", 0.3333, 0.1667, 0.4289], ["N", 0.5, 0.5, 0.4289], ["N", 0.6667, 0.8333, 0.4289], ["N", 0.5, 0.0, 0.4289], ["N", 0.6667, 0.3333, 0.4289], ["N", 0.8333, 0.6667, 0.4289], ["N", 0.8333, 0.1667, 0.4289], ["Ga", 0.0, 0.5, 0.3862], ["Ga", 0.1667, 0.8333, 0.3862], ["Ga", 0.0, 0.0, 0.3862], ["Ga", 0.1667, 0.3333, 0.3862], ["Ga", 0.3333, 0.6667, 0.3862], ["Ga", 0.3333, 0.1667, 0.3862], ["Ga", 0.5, 0.5, 0.3862], ["Ga", 0.6667, 0.8333, 0.3862], ["Ga", 0.5, 0.0, 0.3862], ["Ga", 0.6667, 0.3333, 0.3862], ["Ga", 0.8333, 0.6667, 0.3862], ["Ga", 0.8333, 0.1667, 0.3862], ["N", 0.1667, 0.6667, 0.3722], ["N", 0.3333, 1.0, 0.3722], ["N", 0.1667, 0.1667, 0.3722], ["N", 0.3333, 0.5, 0.3722], ["N", 0.5, 0.8333, 0.3722], ["N", 0.5, 0.3333, 0.3722], ["N", 0.6667, 0.6667, 0.3722], ["N", 0.8333, 1.0, 0.3722], ["N", 0.6667, 0.1667, 0.3722], ["N", 0.8333, 0.5, 0.3722], ["N", 0.0, 0.8333, 0.3722], ["N", 1.0, 0.3333, 0.3722], ["H", 0.3333, 1.0, 0.3499], ["H", 0.1667, 0.1667, 0.3499], ["H", 0.3333, 0.5, 0.3499], ["H", 0.5, 0.8333, 0.3499], ["H", 0.6667, 0.6667, 0.3499], ["H", 0.6667, 0.1667, 0.3499], ["H", 0.8333, 0.5, 0.3499], ["H", 0.0, 0.8333, 0.3499], ["H", 1.0, 0.3333, 0.3499], ["Ga", 0.0055, 0.5064, 0.0008], ["Ga", 0.1727, 0.84, 0.999], ["Ga", 0.0059, 0.0054, 0.0006], ["Ga", 0.1712, 0.3385, 0.0016], ["Ga", 0.3388, 0.6733, 0.0006], ["Ga", 0.3388, 0.1704, 0.999], ["Ga", 0.5057, 0.5059, 0.9991], ["Ga", 0.6719, 0.8374, 0.0008], ["Ga", 0.5057, 0.0063, 0.999], ["Ga", 0.6711, 0.3382, 0.9993], ["Ga", 0.8376, 0.6718, 0.9997], ["Ga", 0.8381, 0.1728, 0.0004], ["N", 0.1709, 0.6731, 0.0141], ["N", 0.3384, 0.0047, 0.0131], ["N", 0.1736, 0.1718, 0.0142], ["N", 0.3389, 0.5058, 0.0136], ["N", 0.5054, 0.8403, 0.0142], ["N", 0.5036, 0.3369, 0.0133], ["N", 0.6718, 0.6703, 0.0144], ["N", 0.839, 0.006, 0.0137], ["N", 0.6703, 0.1719, 0.0139], ["N", 0.8371, 0.5044, 0.0134], ["N", 0.0049, 0.8371, 0.0137], ["N", 0.0047, 0.3395, 0.0146], ["Ga", 0.1673, 0.6678, 0.0567], ["Ga", 0.3341, 0.0006, 0.0563], ["Ga", 0.168, 0.1672, 0.0568], ["Ga", 0.3346, 0.5011, 0.0566], ["Ga", 0.5008, 0.8346, 0.0567], ["Ga", 0.5004, 0.3337, 0.0562], ["Ga", 0.6673, 0.6668, 0.0567], ["Ga", 0.8341, 0.0008, 0.0567], ["Ga", 0.6668, 0.1672, 0.0565], ["Ga", 0.8335, 0.5004, 0.0565], ["Ga", 0.0007, 0.8335, 0.0565], ["Ga", 0.0005, 0.3341, 0.0571], ["N", 0.0, 0.5, 0.0707], ["N", 0.1667, 0.8333, 0.0707], ["N", 0.0, 0.0, 0.0707], ["N", 0.1667, 0.3333, 0.0707], ["N", 0.3333, 0.6667, 0.0707], ["N", 0.3333, 0.1667, 0.0707], ["N", 0.5, 0.5, 0.0707], ["N", 0.6667, 0.8333, 0.0707], ["N", 0.5, 0.0, 0.0707], ["N", 0.6667, 0.3333, 0.0707], ["N", 0.8333, 0.6667, 0.0707], ["N", 0.8333, 0.1667, 0.0707], ["Ga", 0.0, 0.5, 0.1135], ["Ga", 0.1667, 0.8333, 0.1135], ["Ga", 0.0, 0.0, 0.1135], ["Ga", 0.1667, 0.3333, 0.1135], ["Ga", 0.3333, 0.6667, 0.1135], ["Ga", 0.3333, 0.1667, 0.1135], ["Ga", 0.5, 0.5, 0.1135], ["Ga", 0.6667, 0.8333, 0.1135], ["Ga", 0.5, 0.0, 0.1135], ["Ga", 0.6667, 0.3333, 0.1135], ["Ga", 0.8333, 0.6667, 0.1135], ["Ga", 0.8333, 0.1667, 0.1135], ["N", 0.1667, 0.6667, 0.1275], ["N", 0.3333, 1.0, 0.1275], ["N", 0.1667, 0.1667, 0.1275], ["N", 0.3333, 0.5, 0.1275], ["N", 0.5, 0.8333, 0.1275], ["N", 0.5, 0.3333, 0.1275], ["N", 0.6667, 0.6667, 0.1275], ["N", 0.8333, 1.0, 0.1275], ["N", 0.6667, 0.1667, 0.1275], ["N", 0.8333, 0.5, 0.1275], ["N", 0.0, 0.8333, 0.1275], ["N", 1.0, 0.3333, 0.1275], ["Ga", 0.1667, 0.6667, 0.1703], ["Ga", 0.3333, 1.0, 0.1703], ["Ga", 0.1667, 0.1667, 0.1703], ["Ga", 0.3333, 0.5, 0.1703], ["Ga", 0.5, 0.8333, 0.1703], ["Ga", 0.5, 0.3333, 0.1703], ["Ga", 0.6667, 0.6667, 0.1703], ["Ga", 0.8333, 1.0, 0.1703], ["Ga", 0.6667, 0.1667, 0.1703], ["Ga", 0.8333, 0.5, 0.1703], ["Ga", 0.0, 0.8333, 0.1703], ["Ga", 1.0, 0.3333, 0.1703], ["N", 0.0, 0.5, 0.1843], ["N", 0.1667, 0.8333, 0.1843], ["N", 0.0, 0.0, 0.1843], ["N", 0.1667, 0.3333, 0.1843], ["N", 0.3333, 0.6667, 0.1843], ["N", 0.3333, 0.1667, 0.1843], ["N", 0.5, 0.5, 0.1843], ["N", 0.6667, 0.8333, 0.1843], ["N", 0.5, 0.0, 0.1843], ["N", 0.6667, 0.3333, 0.1843], ["N", 0.8333, 0.6667, 0.1843], ["N", 0.8333, 0.1667, 0.1843], ["Ga", 0.0, 0.5, 0.227], ["Ga", 0.1667, 0.8333, 0.227], ["Ga", 0.0, 0.0, 0.227], ["Ga", 0.1667, 0.3333, 0.227], ["Ga", 0.3333, 0.6667, 0.227], ["Ga", 0.3333, 0.1667, 0.227], ["Ga", 0.5, 0.5, 0.227], ["Ga", 0.6667, 0.8333, 0.227], ["Ga", 0.5, 0.0, 0.227], ["Ga", 0.6667, 0.3333, 0.227], ["Ga", 0.8333, 0.6667, 0.227], ["Ga", 0.8333, 0.1667, 0.227], ["N", 0.1667, 0.6667, 0.241], ["N", 0.3333, 1.0, 0.241], ["N", 0.1667, 0.1667, 0.241], ["N", 0.3333, 0.5, 0.241], ["N", 0.5, 0.8333, 0.241], ["N", 0.5, 0.3333, 0.241], ["N", 0.6667, 0.6667, 0.241], ["N", 0.8333, 1.0, 0.241], ["N", 0.6667, 0.1667, 0.241], ["N", 0.8333, 0.5, 0.241], ["N", 0.0, 0.8333, 0.241], ["N", 1.0, 0.3333, 0.241], ["H", 0.3333, 1.0, 0.2633], ["H", 0.1667, 0.1667, 0.2633], ["H", 0.3333, 0.5, 0.2633], ["H", 0.5, 0.8333, 0.2633], ["H", 0.6667, 0.6667, 0.2633], ["H", 0.6667, 0.1667, 0.2633], ["H", 0.8333, 0.5, 0.2633], ["H", 0.0, 0.8333, 0.2633], ["H", 1.0, 0.3333, 0.2633], ["O", 0.521, 0.1905, 0.9065], ["O", 0.018, 0.6861, 0.9136], ["O", 0.3295, 0.8246, 0.7055], ["Sc", 0.4817, 0.2088, 0.8531], ["Hf", 0.1857, 0.6882, 0.9332], ["Sc", 0.5186, 0.8457, 0.9379], ["O", 0.0331, 0.299, 0.8212], ["N", 0.8334, 0.6763, 0.754], ["Sc", 0.1506, 0.0101, 0.8584], ["O", 0.9984, 0.4887, 0.6545], ["O", 0.076, 0.3301, 0.7587], ["O", 0.0319, 0.0132, 0.9606], ["Hf", 0.6948, 0.6654, 0.7205], ["Hf", 0.1753, 0.1812, 0.9359], ["N", 0.7517, 0.9753, 0.8554], ["O", 0.0169, 0.1935, 0.9125], ["O", 0.6709, 0.343, 0.6533], ["Sc", 0.0017, 0.1312, 0.7489], ["Sc", 0.6719, 0.6799, 0.9336], ["O", 0.5316, 0.0725, 0.8404], ["O", 0.8361, 0.6332, 0.8102], ["O", 0.1903, 0.6486, 0.8196], ["O", 0.354, 0.8425, 0.9125], ["N", 0.8829, 0.9816, 0.7876], ["Sc", 0.1701, 0.1598, 0.6731], ["O", 0.8379, 0.327, 0.7038], ["O", 0.6741, 0.3442, 0.9581], ["Hf", 0.0046, 0.3463, 0.935], ["Hf", 0.8254, 0.9817, 0.6795], ["Sc", 0.03, 0.6813, 0.8006], ["O", 0.8507, 0.6523, 0.6514], ["O", 0.9946, 0.9917, 0.652], ["O", 0.3056, 0.44, 0.8034], ["Sc", 0.3513, 0.5184, 0.9022], ["O", 0.1536, 0.3246, 0.961], ["O", 0.8436, 0.2034, 0.9607], ["Sc", 0.3417, 0.0168, 0.9169], ["Sc", 0.3415, 0.9858, 0.6756], ["Sc", 0.168, 0.658, 0.6822], ["N", 0.862, 0.841, 0.703], ["O", 0.3412, 0.1774, 0.9572], ["O", 0.1528, 0.0185, 0.9089], ["Sc", 0.1978, 0.3019, 0.8405], ["Sc", 0.5118, 0.3377, 0.6762], ["Hf", 0.8619, 0.0148, 0.8922], ["O", 0.5528, 0.4863, 0.7664], ["O", 0.3312, 0.4834, 0.8603], ["O", 0.1786, 0.9937, 0.6992], ["O", 0.8441, 0.6801, 0.9586], ["Sc", 0.3969, 0.633, 0.8285], ["N", 0.1669, 0.3266, 0.6547], ["O", 0.1751, 0.8452, 0.9577], ["O", 0.8521, 0.1557, 0.6533], ["Sc", 0.0045, 0.8461, 0.9347], ["Sc", 0.9148, 0.357, 0.7465], ["O", 0.7024, 0.29, 0.7562], ["O", 0.6747, 0.5143, 0.9126], ["Sc", 0.5786, 0.9645, 0.8691], ["O", 0.8475, 0.3485, 0.9135], ["O", 0.6563, 0.7805, 0.7537], ["O", 0.1224, 0.8719, 0.8257], ["O", 0.4822, 0.9632, 0.6538], ["Sc", 0.8401, 0.5176, 0.9303], ["Sc", 0.4275, 0.3354, 0.7961], ["O", 0.536, 0.0003, 0.7522], ["Sc", 0.3318, 0.83, 0.7541], ["Sc", 0.7675, 0.7563, 0.7896], ["Sc", 0.4644, 0.6119, 0.7611], ["Sc", 0.8284, 0.4936, 0.6783], ["O", 0.3664, 0.9473, 0.7956], ["O", 0.5209, 0.0195, 0.9581], ["O", 0.3156, 0.9964, 0.8712], ["O", 0.6698, 0.4855, 0.7017], ["O", 0.1725, 0.5137, 0.9135], ["O", 0.5222, 0.5095, 0.9591], ["Sc", 0.2171, 0.0102, 0.7904], ["Sc", 0.5005, 0.8091, 0.6823], ["O", 0.9617, 0.4937, 0.7795], ["Sc", 0.6782, 0.1813, 0.934], ["O", 0.3403, 0.1552, 0.6527], ["O", 0.3262, 0.2996, 0.7025], ["O", 0.6614, 0.8244, 0.961], ["O", 0.3343, 0.6551, 0.6566], ["Sc", 0.009, 0.8187, 0.7343], ["O", 0.1515, 0.4861, 0.7014], ["O", 0.8208, 0.138, 0.7435], ["O", 0.0172, 0.518, 0.9594], ["O", 0.4769, 0.4729, 0.6541], ["O", 0.6683, 0.8399, 0.6539], ["O", 0.3882, 0.1713, 0.7695], ["O", 0.8472, 0.8461, 0.9098], ["O", 0.6655, 0.9903, 0.7003], ["Sc", 0.7334, 0.4728, 0.7799], ["O", 0.1727, 0.8224, 0.6531], ["O", 0.5214, 0.6957, 0.9112], ["O", 0.3377, 0.3327, 0.9115], ["O", 0.3087, 0.6528, 0.7671], ["O", 0.0045, 0.1555, 0.701], ["Hf", 0.8763, 0.094, 0.8222], ["O", 0.4789, 0.1525, 0.7048], ["Sc", 0.9953, 0.82, 0.6715], ["Sc", 0.3116, 0.1496, 0.7288], ["Hf", 0.6496, 0.1477, 0.7207], ["Sc", 0.5638, 0.1414, 0.7937], ["O", 0.5622, 0.6999, 0.804], ["Sc", 0.6982, 0.9707, 0.7676], ["Sc", 0.514, 0.354, 0.9335], ["O", 0.0279, 0.1009, 0.8585], ["O", 0.1273, 0.0473, 0.7529], ["O", 0.7228, 0.1023, 0.8009], ["O", 0.4257, 0.7903, 0.8534], ["O", 0.6826, 0.0172, 0.9101], ["O", 0.1435, 0.8159, 0.7652], ["Hf", 0.0062, 0.3233, 0.6767], ["Sc", 0.1362, 0.4691, 0.7923], ["N", 0.4922, 0.6422, 0.7101], ["Sc", 0.3393, 0.4903, 0.6831], ["Sc", 0.3112, 0.8648, 0.8359], ["O", 0.0062, 0.6764, 0.7009], ["N", 0.2869, 0.1765, 0.8303], ["O", 0.3398, 0.6988, 0.9608], ["N", 0.5858, 0.3222, 0.8143]]}, "structure_after_r2scan": {"lattice_angstrom": [[9.567, 5.524, 0.0], [-9.567, 5.524, 0.0], [0.0, 0.0, 45.756]], "sites_fractional": [["Ga", 0.9972, 0.4957, 0.6132], ["Ga", 0.1669, 0.8292, 0.6124], ["Ga", 0.9969, 0.9974, 0.611], ["Ga", 0.1661, 0.3318, 0.6143], ["Ga", 0.3323, 0.6623, 0.6153], ["Ga", 0.3335, 0.1633, 0.612], ["Ga", 0.4952, 0.495, 0.6144], ["Ga", 0.6633, 0.8289, 0.6137], ["Ga", 0.4984, 0.9932, 0.6144], ["Ga", 0.665, 0.3299, 0.6134], ["Ga", 0.8301, 0.6599, 0.612], ["Ga", 0.8319, 0.1623, 0.6131], ["N", 0.1659, 0.6617, 0.6], ["N", 0.3331, 0.9961, 0.5991], ["N", 0.166, 0.1641, 0.5991], ["N", 0.3317, 0.4983, 0.5995], ["N", 0.4968, 0.8272, 0.5996], ["N", 0.4992, 0.331, 0.5991], ["N", 0.6634, 0.6621, 0.6001], ["N", 0.8294, 0.9951, 0.5987], ["N", 0.6641, 0.1619, 0.6002], ["N", 0.8319, 0.4947, 0.5986], ["N", 0.9992, 0.83, 0.5991], ["N", 0.9981, 0.3302, 0.5992], ["Ga", 0.1671, 0.6656, 0.5569], ["Ga", 0.3339, 0.9997, 0.5565], ["Ga", 0.1671, 0.1672, 0.5565], ["Ga", 0.3333, 0.5002, 0.557], ["Ga", 0.4993, 0.8322, 0.557], ["Ga", 0.5003, 0.3337, 0.5566], ["Ga", 0.6657, 0.666, 0.557], ["Ga", 0.8323, 0.9993, 0.5563], ["Ga", 0.6662, 0.1659, 0.5571], ["Ga", 0.8333, 0.4989, 0.5563], ["Ga", 0.0002, 0.8329, 0.5563], ["Ga", 0.0001, 0.333, 0.5568], ["N", 0.0, 0.5, 0.5425], ["N", 0.1667, 0.8333, 0.5425], ["N", 0.0, 0.0, 0.5425], ["N", 0.1667, 0.3333, 0.5425], ["N", 0.3333, 0.6667, 0.5425], ["N", 0.3333, 0.1667, 0.5425], ["N", 0.5, 0.5, 0.5425], ["N", 0.6667, 0.8333, 0.5425], ["N", 0.5, 0.0, 0.5425], ["N", 0.6667, 0.3333, 0.5425], ["N", 0.8333, 0.6667, 0.5425], ["N", 0.8333, 0.1667, 0.5425], ["Ga", 0.0, 0.5, 0.4997], ["Ga", 0.1667, 0.8333, 0.4997], ["Ga", 0.0, 0.0, 0.4997], ["Ga", 0.1667, 0.3333, 0.4997], ["Ga", 0.3333, 0.6667, 0.4997], ["Ga", 0.3333, 0.1667, 0.4997], ["Ga", 0.5, 0.5, 0.4997], ["Ga", 0.6667, 0.8333, 0.4997], ["Ga", 0.5, 0.0, 0.4997], ["Ga", 0.6667, 0.3333, 0.4997], ["Ga", 0.8333, 0.6667, 0.4997], ["Ga", 0.8333, 0.1667, 0.4997], ["N", 0.1667, 0.6667, 0.4857], ["N", 0.3333, 1.0, 0.4857], ["N", 0.1667, 0.1667, 0.4857], ["N", 0.3333, 0.5, 0.4857], ["N", 0.5, 0.8333, 0.4857], ["N", 0.5, 0.3333, 0.4857], ["N", 0.6667, 0.6667, 0.4857], ["N", 0.8333, 1.0, 0.4857], ["N", 0.6667, 0.1667, 0.4857], ["N", 0.8333, 0.5, 0.4857], ["N", 0.0, 0.8333, 0.4857], ["N", 1.0, 0.3333, 0.4857], ["Ga", 0.1667, 0.6667, 0.4429], ["Ga", 0.3333, 1.0, 0.4429], ["Ga", 0.1667, 0.1667, 0.4429], ["Ga", 0.3333, 0.5, 0.4429], ["Ga", 0.5, 0.8333, 0.4429], ["Ga", 0.5, 0.3333, 0.4429], ["Ga", 0.6667, 0.6667, 0.4429], ["Ga", 0.8333, 1.0, 0.4429], ["Ga", 0.6667, 0.1667, 0.4429], ["Ga", 0.8333, 0.5, 0.4429], ["Ga", 0.0, 0.8333, 0.4429], ["Ga", 1.0, 0.3333, 0.4429], ["N", 0.0, 0.5, 0.4289], ["N", 0.1667, 0.8333, 0.4289], ["N", 0.0, 0.0, 0.4289], ["N", 0.1667, 0.3333, 0.4289], ["N", 0.3333, 0.6667, 0.4289], ["N", 0.3333, 0.1667, 0.4289], ["N", 0.5, 0.5, 0.4289], ["N", 0.6667, 0.8333, 0.4289], ["N", 0.5, 0.0, 0.4289], ["N", 0.6667, 0.3333, 0.4289], ["N", 0.8333, 0.6667, 0.4289], ["N", 0.8333, 0.1667, 0.4289], ["Ga", 0.0, 0.5, 0.3862], ["Ga", 0.1667, 0.8333, 0.3862], ["Ga", 0.0, 0.0, 0.3862], ["Ga", 0.1667, 0.3333, 0.3862], ["Ga", 0.3333, 0.6667, 0.3862], ["Ga", 0.3333, 0.1667, 0.3862], ["Ga", 0.5, 0.5, 0.3862], ["Ga", 0.6667, 0.8333, 0.3862], ["Ga", 0.5, 0.0, 0.3862], ["Ga", 0.6667, 0.3333, 0.3862], ["Ga", 0.8333, 0.6667, 0.3862], ["Ga", 0.8333, 0.1667, 0.3862], ["N", 0.1667, 0.6667, 0.3722], ["N", 0.3333, 1.0, 0.3722], ["N", 0.1667, 0.1667, 0.3722], ["N", 0.3333, 0.5, 0.3722], ["N", 0.5, 0.8333, 0.3722], ["N", 0.5, 0.3333, 0.3722], ["N", 0.6667, 0.6667, 0.3722], ["N", 0.8333, 1.0, 0.3722], ["N", 0.6667, 0.1667, 0.3722], ["N", 0.8333, 0.5, 0.3722], ["N", 0.0, 0.8333, 0.3722], ["N", 1.0, 0.3333, 0.3722], ["H", 0.3333, 1.0, 0.3499], ["H", 0.1667, 0.1667, 0.3499], ["H", 0.3333, 0.5, 0.3499], ["H", 0.5, 0.8333, 0.3499], ["H", 0.6667, 0.6667, 0.3499], ["H", 0.6667, 0.1667, 0.3499], ["H", 0.8333, 0.5, 0.3499], ["H", 0.0, 0.8333, 0.3499], ["H", 1.0, 0.3333, 0.3499], ["Ga", 0.0024, 0.5052, 0.0009], ["Ga", 0.1695, 0.8391, 0.9989], ["Ga", 0.0027, 0.0041, 0.0006], ["Ga", 0.1679, 0.3372, 0.0015], ["Ga", 0.3357, 0.6723, 0.0007], ["Ga", 0.3355, 0.1693, 0.9989], ["Ga", 0.5024, 0.5047, 0.999], ["Ga", 0.6686, 0.836, 0.0007], ["Ga", 0.5026, 0.0051, 0.9992], ["Ga", 0.6681, 0.3371, 0.9994], ["Ga", 0.8342, 0.6706, 0.9998], ["Ga", 0.8347, 0.1716, 0.0005], ["N", 0.168, 0.6724, 0.0141], ["N", 0.3354, 0.0039, 0.0131], ["N", 0.1707, 0.1708, 0.0142], ["N", 0.3359, 0.5047, 0.0136], ["N", 0.5026, 0.8392, 0.0143], ["N", 0.5007, 0.336, 0.0132], ["N", 0.6686, 0.6691, 0.0143], ["N", 0.836, 0.0048, 0.0137], ["N", 0.6674, 0.171, 0.014], ["N", 0.8343, 0.5035, 0.0135], ["N", 0.002, 0.836, 0.0137], ["N", 0.0018, 0.3384, 0.0147], ["Ga", 0.167, 0.6678, 0.0566], ["Ga", 0.3338, 0.0006, 0.0562], ["Ga", 0.1678, 0.1671, 0.0567], ["Ga", 0.3343, 0.5009, 0.0565], ["Ga", 0.5006, 0.8346, 0.0567], ["Ga", 0.5, 0.3336, 0.0561], ["Ga", 0.667, 0.6667, 0.0567], ["Ga", 0.8338, 0.0007, 0.0566], ["Ga", 0.6664, 0.1671, 0.0565], ["Ga", 0.8332, 0.5004, 0.0564], ["Ga", 0.0004, 0.8333, 0.0564], ["Ga", 0.0002, 0.334, 0.057], ["N", 0.0, 0.5, 0.0707], ["N", 0.1667, 0.8333, 0.0707], ["N", 0.0, 0.0, 0.0707], ["N", 0.1667, 0.3333, 0.0707], ["N", 0.3333, 0.6667, 0.0707], ["N", 0.3333, 0.1667, 0.0707], ["N", 0.5, 0.5, 0.0707], ["N", 0.6667, 0.8333, 0.0707], ["N", 0.5, 0.0, 0.0707], ["N", 0.6667, 0.3333, 0.0707], ["N", 0.8333, 0.6667, 0.0707], ["N", 0.8333, 0.1667, 0.0707], ["Ga", 0.0, 0.5, 0.1135], ["Ga", 0.1667, 0.8333, 0.1135], ["Ga", 0.0, 0.0, 0.1135], ["Ga", 0.1667, 0.3333, 0.1135], ["Ga", 0.3333, 0.6667, 0.1135], ["Ga", 0.3333, 0.1667, 0.1135], ["Ga", 0.5, 0.5, 0.1135], ["Ga", 0.6667, 0.8333, 0.1135], ["Ga", 0.5, 0.0, 0.1135], ["Ga", 0.6667, 0.3333, 0.1135], ["Ga", 0.8333, 0.6667, 0.1135], ["Ga", 0.8333, 0.1667, 0.1135], ["N", 0.1667, 0.6667, 0.1275], ["N", 0.3333, 1.0, 0.1275], ["N", 0.1667, 0.1667, 0.1275], ["N", 0.3333, 0.5, 0.1275], ["N", 0.5, 0.8333, 0.1275], ["N", 0.5, 0.3333, 0.1275], ["N", 0.6667, 0.6667, 0.1275], ["N", 0.8333, 1.0, 0.1275], ["N", 0.6667, 0.1667, 0.1275], ["N", 0.8333, 0.5, 0.1275], ["N", 0.0, 0.8333, 0.1275], ["N", 1.0, 0.3333, 0.1275], ["Ga", 0.1667, 0.6667, 0.1703], ["Ga", 0.3333, 1.0, 0.1703], ["Ga", 0.1667, 0.1667, 0.1703], ["Ga", 0.3333, 0.5, 0.1703], ["Ga", 0.5, 0.8333, 0.1703], ["Ga", 0.5, 0.3333, 0.1703], ["Ga", 0.6667, 0.6667, 0.1703], ["Ga", 0.8333, 1.0, 0.1703], ["Ga", 0.6667, 0.1667, 0.1703], ["Ga", 0.8333, 0.5, 0.1703], ["Ga", 0.0, 0.8333, 0.1703], ["Ga", 1.0, 0.3333, 0.1703], ["N", 0.0, 0.5, 0.1843], ["N", 0.1667, 0.8333, 0.1843], ["N", 0.0, 0.0, 0.1843], ["N", 0.1667, 0.3333, 0.1843], ["N", 0.3333, 0.6667, 0.1843], ["N", 0.3333, 0.1667, 0.1843], ["N", 0.5, 0.5, 0.1843], ["N", 0.6667, 0.8333, 0.1843], ["N", 0.5, 0.0, 0.1843], ["N", 0.6667, 0.3333, 0.1843], ["N", 0.8333, 0.6667, 0.1843], ["N", 0.8333, 0.1667, 0.1843], ["Ga", 0.0, 0.5, 0.227], ["Ga", 0.1667, 0.8333, 0.227], ["Ga", 0.0, 0.0, 0.227], ["Ga", 0.1667, 0.3333, 0.227], ["Ga", 0.3333, 0.6667, 0.227], ["Ga", 0.3333, 0.1667, 0.227], ["Ga", 0.5, 0.5, 0.227], ["Ga", 0.6667, 0.8333, 0.227], ["Ga", 0.5, 0.0, 0.227], ["Ga", 0.6667, 0.3333, 0.227], ["Ga", 0.8333, 0.6667, 0.227], ["Ga", 0.8333, 0.1667, 0.227], ["N", 0.1667, 0.6667, 0.241], ["N", 0.3333, 1.0, 0.241], ["N", 0.1667, 0.1667, 0.241], ["N", 0.3333, 0.5, 0.241], ["N", 0.5, 0.8333, 0.241], ["N", 0.5, 0.3333, 0.241], ["N", 0.6667, 0.6667, 0.241], ["N", 0.8333, 1.0, 0.241], ["N", 0.6667, 0.1667, 0.241], ["N", 0.8333, 0.5, 0.241], ["N", 0.0, 0.8333, 0.241], ["N", 1.0, 0.3333, 0.241], ["H", 0.3333, 1.0, 0.2633], ["H", 0.1667, 0.1667, 0.2633], ["H", 0.3333, 0.5, 0.2633], ["H", 0.5, 0.8333, 0.2633], ["H", 0.6667, 0.6667, 0.2633], ["H", 0.6667, 0.1667, 0.2633], ["H", 0.8333, 0.5, 0.2633], ["H", 0.0, 0.8333, 0.2633], ["H", 1.0, 0.3333, 0.2633], ["O", 0.516, 0.1877, 0.9072], ["O", 0.0115, 0.6825, 0.9142], ["O", 0.3233, 0.8263, 0.7059], ["Sc", 0.4737, 0.2102, 0.8534], ["Hf", 0.1798, 0.6855, 0.9334], ["Sc", 0.5125, 0.8428, 0.938], ["O", 0.0273, 0.3027, 0.822], ["N", 0.8257, 0.6777, 0.7547], ["Sc", 0.1434, 0.0097, 0.8592], ["O", 0.9924, 0.4885, 0.6548], ["O", 0.0653, 0.3279, 0.7594], ["O", 0.0265, 0.0097, 0.9608], ["Hf", 0.6872, 0.6669, 0.7214], ["Hf", 0.1678, 0.1776, 0.936], ["N", 0.7445, 0.9768, 0.8558], ["O", 0.0097, 0.1906, 0.9129], ["O", 0.6649, 0.3455, 0.6536], ["Sc", 0.9909, 0.1292, 0.7496], ["Sc", 0.6658, 0.6772, 0.9335], ["O", 0.5216, 0.0729, 0.8402], ["O", 0.8272, 0.6325, 0.811], ["O", 0.1859, 0.6511, 0.8197], ["O", 0.3477, 0.8404, 0.9128], ["N", 0.8748, 0.9818, 0.7886], ["Sc", 0.1628, 0.1597, 0.6739], ["O", 0.8309, 0.3275, 0.7046], ["O", 0.6688, 0.3425, 0.9584], ["Hf", 0.9988, 0.3439, 0.9352], ["Hf", 0.8181, 0.9825, 0.68], ["Sc", 0.0218, 0.6817, 0.8017], ["O", 0.8479, 0.654, 0.6517], ["O", 0.9894, 0.9914, 0.6522], ["O", 0.2988, 0.4418, 0.8038], ["Sc", 0.3444, 0.5143, 0.903], ["O", 0.1482, 0.322, 0.9612], ["O", 0.8379, 0.2013, 0.961], ["Sc", 0.335, 0.0141, 0.9175], ["Sc", 0.3357, 0.9866, 0.6764], ["Sc", 0.1618, 0.6588, 0.6828], ["N", 0.8547, 0.8417, 0.7034], ["O", 0.3348, 0.1746, 0.9573], ["O", 0.1454, 0.0152, 0.9092], ["Sc", 0.1897, 0.3017, 0.8412], ["Sc", 0.5059, 0.3388, 0.677], ["Hf", 0.854, 0.0122, 0.8926], ["O", 0.5459, 0.4889, 0.7672], ["O", 0.3235, 0.4825, 0.861], ["O", 0.1715, 0.9941, 0.6997], ["O", 0.8379, 0.6772, 0.9588], ["Sc", 0.3883, 0.6337, 0.8296], ["N", 0.1596, 0.326, 0.6551], ["O", 0.1699, 0.8436, 0.9578], ["O", 0.8474, 0.1569, 0.6533], ["Sc", 0.9971, 0.8426, 0.9346], ["Sc", 0.904, 0.3552, 0.7478], ["O", 0.6933, 0.2897, 0.757], ["O", 0.6679, 0.5107, 0.9129], ["Sc", 0.5713, 0.9676, 0.8695], ["O", 0.8418, 0.3455, 0.9138], ["O", 0.6494, 0.7806, 0.7545], ["O", 0.1149, 0.8726, 0.8265], ["O", 0.4752, 0.9647, 0.654], ["Sc", 0.8336, 0.5141, 0.9304], ["Sc", 0.4197, 0.337, 0.7967], ["O", 0.5279, 0.9997, 0.7529], ["Sc", 0.3223, 0.83, 0.7549], ["Sc", 0.757, 0.7551, 0.7911], ["Sc", 0.4562, 0.6132, 0.7617], ["Sc", 0.8227, 0.4949, 0.6792], ["O", 0.3574, 0.9478, 0.7959], ["O", 0.5155, 0.0172, 0.9585], ["O", 0.309, 0.9963, 0.8718], ["O", 0.6635, 0.4874, 0.702], ["O", 0.1659, 0.5111, 0.914], ["O", 0.5153, 0.5066, 0.9591], ["Sc", 0.2087, 0.0115, 0.791], ["Sc", 0.4938, 0.8097, 0.6833], ["O", 0.9552, 0.4952, 0.7802], ["Sc", 0.6726, 0.1784, 0.9343], ["O", 0.3333, 0.1554, 0.653], ["O", 0.3198, 0.3004, 0.703], ["O", 0.6558, 0.8218, 0.9611], ["O", 0.3293, 0.6563, 0.6569], ["Sc", 0.0018, 0.8196, 0.7352], ["O", 0.1453, 0.4867, 0.7015], ["O", 0.8103, 0.1353, 0.7442], ["O", 0.0117, 0.5158, 0.9598], ["O", 0.4703, 0.4722, 0.6542], ["O", 0.6625, 0.8416, 0.6541], ["O", 0.3803, 0.1729, 0.7702], ["O", 0.8396, 0.8422, 0.9098], ["O", 0.6587, 0.9923, 0.7004], ["Sc", 0.725, 0.4737, 0.7806], ["O", 0.1669, 0.8233, 0.6534], ["O", 0.5144, 0.6923, 0.9116], ["O", 0.3307, 0.328, 0.9115], ["O", 0.2981, 0.651, 0.767], ["O", 0.9967, 0.1558, 0.7014], ["Hf", 0.8704, 0.0971, 0.823], ["O", 0.4715, 0.1533, 0.7054], ["Sc", 0.9903, 0.8212, 0.6725], ["Sc", 0.3044, 0.1503, 0.7294], ["Hf", 0.6412, 0.1468, 0.7218], ["Sc", 0.5545, 0.1401, 0.7942], ["O", 0.5529, 0.7052, 0.8043], ["Sc", 0.6886, 0.9687, 0.7692], ["Sc", 0.5075, 0.3505, 0.9337], ["O", 0.021, 0.1012, 0.8589], ["O", 0.1189, 0.0469, 0.7534], ["O", 0.7164, 0.1049, 0.8017], ["O", 0.4194, 0.7928, 0.8538], ["O", 0.6761, 0.0145, 0.9104], ["O", 0.1348, 0.8158, 0.7662], ["Hf", 0.999, 0.3234, 0.6776], ["Sc", 0.1297, 0.4707, 0.7927], ["N", 0.4841, 0.6442, 0.7106], ["Sc", 0.3326, 0.4906, 0.6838], ["Sc", 0.3039, 0.8658, 0.8364], ["O", 1.0, 0.6773, 0.7013], ["N", 0.2801, 0.1766, 0.8308], ["O", 0.3342, 0.6962, 0.9611], ["N", 0.5776, 0.3234, 0.8148]]}, "definitions": "The barrier for holes is the channel's valence edge less the insulator's, and that for electrons is the insulator's conduction edge less the channel's. By our own rule, the glass's valence edge passes over one filled level for every 20 anions, which in oxides usually puts it 0.2 to 0.7 eV under the highest, and with nitrogen can put it further. Its conduction edge passes over up to as many empty levels that are spread over fewer than ten atoms.", "run_times": ["r²SCAN and HSE06 on the channel's crystal (4 atoms): 11 s on 16 vCPUs (Intel Xeon).", "melt, quench and vibrations of the glass with PET-MAD, 6 runs (101 atoms): 1,634 to 2,618 s each on 4 vCPUs (AMD EPYC).", "r²SCAN relaxation of the glass in the DFT code, 6 runs (101 atoms): 165 to 549 s each on 16 vCPUs (Intel Xeon).", "levels of the glass in the DFT code, once with HSE06 and twice with dielectric-dependent PBE0, 6 runs (101 atoms): 316 to 961 s each on 16 vCPUs (Intel Xeon).", "melt and quench of the insulator on the channel with PET-MAD, 10 runs (290 atoms): 712 to 1,581 s each on 16 vCPUs (AMD EPYC, Intel Xeon).", "r²SCAN relaxation of the stack in the DFT code, 10 runs (380 atoms): 387 to 1,246 s each on 16 vCPUs (Intel Xeon)."]}